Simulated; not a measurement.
{"formula": "BaVP", "space_group": "P4/nmm", "property": "relaxed structure and formation energy", "method": {"name": "r²SCAN+rVV10", "program": "dft", "known_error": "On layered crystals in our tests, it missed measured formation enthalpies by 0.08 eV per atom and volumes by 1.9% on average. Its competing phases and elements may have used any of our builds. Put on one zero, their energies agreed within 0.13 meV per atom in nine of ten, but about one magnetic run in fifty ended in another state."}, "notes": ["A learned potential took the relaxation's first steps, and DFT finished it. No distortion of lower symmetry was looked for, except any that an order of spins or orbitals brings, so the crystal may be unstable against one.", "The hull is built from a list of measured and predicted phases of these elements, in the same method. Most of those were relaxed by a learned potential and then loosely by DFT, which in a few left the potential's cell as it was.", "In our tests the cohesive energies of 22 transition metals missed by 0.4 eV per atom on average, and a compound carries its elements' errors in proportion.", "The states at the Fermi level are averaged over about 0.1 eV.", "The formation energy is relative to bcc Ba, bcc V and black P (measured enthalpies usually start from red P or else from white P, which lies higher).", "Our list of phases has no other structure of this formula, so none was compared."], "caution": "Some of these results are doubtful; see the notes after them.", "structure": {"origin_choice": 2, "cell": {"a": 3.879, "c": 10.648}, "sites": [["Ba", "2c", 0.25, 0.25, 0.2958], ["V", "2a", 0.75, 0.25, 0], ["P", "2c", 0.25, 0.25, 0.8608]], "relaxed_in": "r²SCAN+rVV10", "before_relaxation": {"source": "a calculated one from the Alexandria database", "space_group": "P4/nmm", "origin_choice": 2, "cell": {"a": 3.846, "c": 10.748}, "sites": [["Ba", "2c", 0.25, 0.25, 0.2956], ["V", "2a", 0.75, 0.25, 0], ["P", "2c", 0.25, 0.25, 0.8595]]}}, "values": {"formation_energy_eV_per_atom": -0.941, "energy_above_hull_meV_per_atom": 92, "cohesive_energy_eV_per_atom": 4.51, "band_gap_eV": 0.0, "states_at_fermi_level_per_eV_per_atom": 0.17, "unenhanced_sommerfeld_coefficient_mJ_per_K2_per_mol_of_atoms": 0.39, "density_g_per_cm3": 4.55, "volume_Å3_per_atom": 26.7, "magnetic_order": "antiferromagnetic", "kind_of_order_is_decided_in_this_method": true, "net_moment_μB_per_formula_unit": 0.0, "dimensions_of_bonding": 2, "is_polar": false, "nearest_neighbours_Å": {"V–P": 2.44, "Ba–P": 3.21}, "neighbours": {"Ba": "4 P at 3.21 Å [BaP₄, all to one side, with angles of 74 and 117°]", "V": "4 P at 2.44 Å and 4 V at 2.74 Å [VP₄ tetrahedron, angles 105 to 112°]", "P": "4 V at 2.44 Å and 4 Ba at 3.21 Å [PV₄Ba₄ square antiprism]"}, "shortest_distances_of_other_pairs_Å": {"Ba–V": 3.7, "Ba–Ba": 3.88}, "lowest_mixture_of_other_formulas": [{"formula": "Ba3P2", "space_group": "I-42d", "share_of_atoms": 0.556, "formation_energy_eV_per_atom": -1.259, "structure_is_from": "the Materials Project"}, {"formula": "V3P", "space_group": "P4_2/n", "share_of_atoms": 0.444, "formation_energy_eV_per_atom": -0.75, "structure_is_from": "the Materials Project"}], "energy_above_that_mixture_meV_per_atom": 92}, "notes_on_the_results": {"notes": ["Through its 4 P, Ba shares edges with 4 Ba and 4 V, and corners with 4 Ba (Ba–P–Ba 117°) and 8 V. Through its 4 P, V shares edges with 4 Ba and 4 V, and corners with 8 Ba and 4 V (V–P–V 105°).", "The strongest bonds, judged by their lengths, form layers, and the shortest contact between those is Ba–Ba at 5.14 Å.", "Only some starts reach its moments, and DFT often gives such a metal moments that the real one lacks, so this one's may not be real.", "It has no gap, as the valence and conduction bands overlap, by at least 0.26 eV."]}, "run_times": {"relaxation_and_ground_state": ["The learned potential PET-OMat, first guess at the structure, which DFT may not use (6 atoms): 8 s on 4 vCPUs (AMD EPYC).", "r²SCAN+rVV10 single point, 18 runs: from 6 s (6 atoms, 196 k-points, light settings) to 21 s (12 atoms, 98 k-points, spin-polarised, light settings) on 4 vCPUs (AMD EPYC), summing to 3.7 min.", "r²SCAN+rVV10 single point, 7 runs (spin-polarised, light settings): from 8 s (12 atoms, 100 k-points) to 19 s (12 atoms, 128 k-points) on 16 vCPUs, summing to 87 s.", "r²SCAN+rVV10 relaxation (6 atoms, 256 k-points, 6 steps): 13 s on 4 vCPUs (AMD EPYC).", "r²SCAN+rVV10 relaxation, 9 runs: from 7 s (6 atoms, 588 k-points, 4 steps) to 29 s (24 atoms, 162 k-points, spin-polarised, 2 steps) on 16 vCPUs (AMD EPYC), summing to 2.9 min.", "r²SCAN+rVV10 single point with band energies, 4 runs (6 atoms, 648 k-points, spin-polarised): from 9 s (bands at 21 k-points) to 18 s (bands at 435 k-points) on 16 vCPUs (AMD EPYC), summing to 55 s.", "Together these used 1.7 vCPU-hours."]}}